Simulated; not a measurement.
{"formula": "PuZnPN", "space_group": "R-3m", "property": "orbital make-up of the electronic states", "method": {"name": "r²SCAN, with Löwdin's projections of the states", "program": "our DFT code", "known_error": "In our tests on 61 crystals, our DFT code and VASP agreed within 0.05 eV on a centre and 1 point on a share nine times in ten, but another choice of orbitals often changes a share by 10 to 60% of itself, and typically moves a centre by 0.1 eV, or by 0.3 for an early metal's d and 0.7 for a metal's p."}, "notes": ["Our DFT code projects the states on free atoms' orbitals, made orthogonal by Löwdin's method, and our own script averages over energy, so counts and shares are approximate.", "A shell's centre is the mean energy of the middle 80% of its filled states, over all its element's atoms, and its marks are the means around their 10% and 90% points. Its count includes its share of the bonds, so a formally empty shell has one too.", "What a shell has below the lowest energy that is counted, as in the 2s bands of N, O and F, is left out, so its count can be short.", "In our tests against measurement (in arXiv:1505.05245 and arXiv:2007.11150), r²SCAN put the d states of Zn and Cd 1.6 to 3.2 eV too high.", "Energies are from the Fermi level, and states are counted down to −12 eV, or −17 for Zn 3d. A shell may have gaps between its marks, so its centre is a mean and needn't be a level. Weight in a distant band can pull a mark far out, and the centre too.", "In reality the 5f states of Pu are much changed by spin–orbit coupling and by correlation, which are left out, so their figures are only a rough guide.", "Densities of states are of both spins, and are converged to about 5%, except beside narrow peaks and in dips. Those at the Fermi level are averaged over about 0.1 eV, so beside a steep edge they take in its tail.", "The rest of the states lies in shells that aren't named, such as most elements' outer s, or in no orbital, as between the atoms. Most metals' empty p shells aren't projected on, so their neighbours' counts and shares take in part of that weight.", "The d shell of Pu is wide enough to take in part of the neighbours' states, so its weight in the filled states and at the Fermi level can be too high.", "The remaining notes are on the crystal's structure and ground state.", "A partly filled 5f shell has several states in r²SCAN, and a calculation can end in one that is up to 0.1 eV per atom above the lowest, with another gap and another ranking of the magnetic orders. In our tests, r²SCAN's volumes for metals with moments on plutonium ran from 6% too small to 10% too large.", "The ground state's moments on plutonium are the spins alone, without the orbital moments that spin–orbit coupling brings. The real moments on plutonium, and their order, may be quite different, and in many such metals they vanish.", "DFT can miss strong correlation in the 5f bands of plutonium, so the real states at the Fermi level may be quite different.", "r²SCAN can give a metal moments that are too large, or that the real one lacks, and can choose the wrong order."], "values": {"filled_shells": {"Pu 6d": {"electrons_per_atom": 1.9, "centre_eV": -3.56, "lower_mark_eV": -8.2, "upper_mark_eV": -1.3}, "Pu 5f": {"electrons_per_atom": 5.0, "centre_eV": -1.2, "lower_mark_eV": -2.9, "upper_mark_eV": -0.3}, "Zn 3d": {"electrons_per_atom": 10.0, "centre_eV": -7.39, "lower_mark_eV": -7.7, "upper_mark_eV": -6.8}, "P 3p": {"electrons_per_atom": 4.3, "centre_eV": -2.94, "lower_mark_eV": -6.3, "upper_mark_eV": -1.0}, "N 2p": {"electrons_per_atom": 3.7, "centre_eV": -3.01, "lower_mark_eV": -4.1, "upper_mark_eV": -1.6}}, "states_at_the_fermi_level_per_eV_per_atom": 0.58, "mean_states_per_eV_per_atom_in_ranges_from_the_fermi_level": {"−1.5 to 0 eV": 0.88, "−0.3 to 0 eV": 0.54, "0 to 0.3 eV": 0.32, "0 to 1.5 eV": 0.5}, "shares_at_the_fermi_level_percent": {"Pu 5f": 83, "P 3p": 9, "Pu 6d": 4, "N 2p": 3, "Zn 3d": 1, "the rest": 2}, "states_at_the_fermi_level_per_eV_per_atom_of_its_element": {"Pu 6d": 0.092, "Pu 5f": 1.91, "Zn 3d": 0.012, "P 3p": 0.2, "N 2p": 0.062}}, "structure": {"cell": {"a": 3.879, "c": 30.43}, "sites": [["Pu", "6c", 0, 0, 0.1209], ["Zn", "6c", 0, 0, 0.3038], ["P", "6c", 0, 0, 0.3871], ["N", "6c", 0, 0, 0.1952]], "relaxed_in": "r²SCAN", "starting_structure": "a calculated one from the Alexandria database"}, "ground_state": {"method": "r²SCAN", "program": "our DFT code", "energy_above_hull_meV_per_atom": 0, "magnetic_order": "ferromagnetic"}, "notes_on_the_results": {"notes": ["Within 1.5 eV of the Fermi level the density of states, per eV and atom and averaged over about 0.1 eV, is highest (1.31) at −0.95 eV. It stays above half of that from −1.48 to −0.33 eV. Within 1.5 eV of the Fermi level it is lowest (0.076) at the upper end of that range."]}, "run_times": {"this_property": ["Our DFT code, r²SCAN single point with density of states (8 atoms, 11×11×11 k-mesh, 20×20×20 k-mesh for the density of states, spin-polarised): 82 s on 16 vCPUs (AMD EPYC)."]}}